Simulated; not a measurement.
{"formula": "LiWCl6", "space_group": "P1", "property": "a calculation that gave no result", "of": {"calculation": "magnetocrystalline anisotropy", "settings": {"functional": "r2SCAN", "self-consistent": false}}, "method": {"name": "magnetocrystalline anisotropy, for the crystal as relaxed in r²SCAN+U+rVV10 (U = 3 eV on W)", "program": "dft"}, "notes": ["The remaining notes are on the crystal's structure and ground state.", "The magnetic orders were compared without spin–orbit coupling, which is strong on W, and can change which is lowest.", "r²SCAN+U+rVV10 can choose the wrong magnetic order, or give one to a crystal that really has none.", "A U can give moments to a compound with one d electron that really has none, as it does the metal SrVO₃, and VO₂, whose ions really pair.", "With a U, an order of the d orbitals can distort a crystal far more than it really does."], "caution": "The crystal's structure or ground state is in some doubt; see the notes after the results.", "structure": {"cell": {"a": 9.11, "b": 9.119, "c": 9.122, "alpha": 84.92, "beta": 85.06, "gamma": 85.02}, "sites": [["Li", "1a", 0, 0, 0], ["Li", "1a", 0.001, 0.4988, 0.5034], ["Li", "1a", 0.5013, 0.4984, 0.9988], ["Li", "1a", 0.8373, 0.3335, 0.8373], ["W", "1a", 0.1697, 0.6642, 0.17], ["W", "1a", 0.1837, 0.1577, 0.6628], ["W", "1a", 0.662, 0.1584, 0.1841], ["W", "1a", 0.6627, 0.6799, 0.6627], ["Cl", "1a", 0.089, 0.4317, 0.246], ["Cl", "1a", 0.0922, 0.2417, 0.9022], ["Cl", "1a", 0.098, 0.9259, 0.7473], ["Cl", "1a", 0.0997, 0.7358, 0.4097], ["Cl", "1a", 0.2355, 0.0856, 0.4328], ["Cl", "1a", 0.2413, 0.9018, 0.0972], ["Cl", "1a", 0.2464, 0.5805, 0.9364], ["Cl", "1a", 0.251, 0.3985, 0.5888], ["Cl", "1a", 0.4048, 0.0955, 0.7546], ["Cl", "1a", 0.4064, 0.5923, 0.2429], ["Cl", "1a", 0.4299, 0.2429, 0.0992], ["Cl", "1a", 0.432, 0.7319, 0.5916], ["Cl", "1a", 0.5893, 0.9283, 0.2362], ["Cl", "1a", 0.5901, 0.7468, 0.9036], ["Cl", "1a", 0.5947, 0.4316, 0.7456], ["Cl", "1a", 0.6004, 0.2492, 0.4053], ["Cl", "1a", 0.7444, 0.0908, 0.9361], ["Cl", "1a", 0.7459, 0.5945, 0.4309], ["Cl", "1a", 0.7466, 0.3979, 0.093], ["Cl", "1a", 0.7544, 0.9009, 0.5999], ["Cl", "1a", 0.9023, 0.5882, 0.747], ["Cl", "1a", 0.9034, 0.0842, 0.2504], ["Cl", "1a", 0.9356, 0.2412, 0.5948], ["Cl", "1a", 0.9372, 0.7431, 0.0887]], "relaxed_in": "r²SCAN+U+rVV10 (U = 3 eV on W)", "starting_structure": "a measured one from the Crystallography Open Database"}, "ground_state": {"method": "r²SCAN+U+rVV10", "program": "dft", "energy_above_hull_meV_per_atom": 0, "magnetic_order": "ferrimagnetic", "kind_of_order_is_decided_in_this_method": false}, "notes_on_the_results": {"notes": ["The anisotropy is not settled, since second variation couldn't be solved, and self-consistent runs alone aren't made for an order of so low a symmetry. The finest k-mesh has 27 points, with a smearing of 0.05 eV.", "The remaining notes are on the crystal's structure and ground state.", "The crystal's structure is within 0.1 Å of space group R3.", "The crystal's relaxation began in space group R3 with 32 atoms in the primitive cell, and didn't keep that symmetry.", "Learned potentials relaxed some other structures of this formula and put them higher, and DFT didn't calculate them, so one may still be lower.", "The gap in r²SCAN+U+rVV10 may be too narrow, but a U on Mo or W can also open a gap in a crystal that is really a metal."]}, "run_times": {"this_calculation": ["r²SCAN single point with force-theorem magnetic anisotropy, stopped by an error (32 atoms, 16 k-points, spin-polarised): 5.5 min on 16 vCPUs (AMD EPYC).", "r²SCAN single point, 2 runs (32 atoms, spin-polarised): 90 s (16 k-points) and 2.5 min (3×3×3 k-mesh) on 16 vCPUs (AMD EPYC).", "pymatgen, Ewald sums of magnetic dipoles: 1 s on 4 vCPUs (Intel Xeon).", "Together these used 2.5 vCPU-hours."]}}